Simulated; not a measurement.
{"formula": "Pu3PtIn3Ge2", "space_group": "P-62m", "property": "electric field gradients and quadrupole couplings", "method": {"name": "r²SCAN", "program": "dft", "known_error": "These runs use the DFT code's usual PAW data, as the ground state did."}, "notes": ["The gradients are for atoms at rest. Vzz is the tensor's principal value of largest size. A coupling is the size of eQVzz/h, for the isotope's tabulated quadrupole moment Q (Stone, IAEA, INDC(NDS)-0833, 2021).", "Spin–orbit coupling is left out, which can move the gradients at and beside Pu, Pt and In. In our tests it moved some heavy elements' by next to nothing, and Bi's in Bi₂Se₃ by over half.", "We haven't compared a gradient at Pt with measurement, so the known error doesn't cover it.", "The gradients are those of the magnetic state, whose order, uneven filling of the orbitals or slight distortion can give a site a gradient or an asymmetry that the structure's symmetry forbids. Where it makes a site's atoms differ, the largest is given. An NQR line leaves out the hyperfine field of that order, which would split it.", "The remaining notes are on the crystal's structure and ground state.", "A partly filled 5f shell has several states in r²SCAN, and a calculation can end in one that is up to 0.1 eV per atom above the lowest, with another gap and another ranking of the magnetic orders. In our tests, r²SCAN's volumes for metals with moments on plutonium ran from 6% too small to 10% too large.", "The ground state's moments on plutonium are the spins alone, without the orbital moments that spin–orbit coupling brings. The real moments on plutonium, and their order, may be quite different, and in many such metals they vanish.", "DFT can miss strong correlation in the 5f bands of plutonium, so the real states at the Fermi level may be quite different.", "r²SCAN can give a metal moments that are too large, or that the real one lacks, and can choose the wrong order."], "caution": "Some of these results are doubtful; see the notes after them.", "structure": {"cell": {"a": 7.37, "c": 4.396}, "sites": [["Pu", "3f", 0.414, 0, 0], ["Pt", "1a", 0, 0, 0], ["In", "3g", 0.7577, 0, 0.5], ["Ge", "2d", "1/3", "2/3", 0.5]], "relaxed_in": "r²SCAN", "starting_structure": "a calculated one from the Open Quantum Materials Database"}, "values": {"sites": {"Pu": {"Vzz_1e21_V_per_m2": null}, "Pt": {"Vzz_1e21_V_per_m2": -0.97, "asymmetry": 0.0, "Vzz_axis": "along c"}, "In": {"Vzz_1e21_V_per_m2": -12.1, "asymmetry": 0.2, "isotope": "115In", "quadrupole_coupling_size_MHz": 225, "highest_NQR_line_MHz": 37.4}, "Ge": {"Vzz_1e21_V_per_m2": -13.9, "asymmetry": 0.0, "isotope": "73Ge", "quadrupole_coupling_size_MHz": 65.7, "highest_NQR_line_MHz": 11.0}}}, "ground_state": {"method": "r²SCAN", "program": "dft", "energy_above_hull_meV_per_atom": 0, "magnetic_order": "ferromagnetic"}, "notes_on_the_results": {"notes": ["In 10²¹ V/m², Vzz comes out as +4.89 (asymmetry 0.89) at Pu. That isn't given as a value, since the f shell may be partly filled, and this calculation can't be relied on for which of its orbitals are filled.", "By Löwdin's projections in the DFT code, Pt's d orbitals hold 8.93 electrons, and dxy + dx²−y² − (dxz + dyz)/2 − dz² is +0.04, with z along the axis of Vzz. These counts move charge from anions to cations, so they compare only between sites with like neighbours, and to about 0.03 electron. A positive imbalance makes Vzz more positive, but uneven p orbitals, which aren't counted, often outweigh it.", "The gradient at Pt is what is left of large parts that cancel.", "At In and Ge, a coarser mesh of k-points may change the gradient by up to a quarter, or by 0.04 × 10²¹ V/m² where it is small.", "Where the asymmetry is near 1, Vzz's sign and axis say little."]}, "run_times": {"this_property": ["r²SCAN single point with electric field gradients (9 atoms, 2,299 k-points, spin-polarised): 3.5 min on 16 vCPUs (Intel Xeon).", "r²SCAN single point with electric field gradients on a coarser k-mesh as a check (9 atoms, 1,215 k-points, spin-polarised): 6.2 min on 4 vCPUs (Intel Xeon).", "r²SCAN single point (9 atoms, 539 k-points, spin-polarised): 6.3 min on 4 vCPUs (Intel Xeon).", "Together these used 1.8 vCPU-hours."]}}